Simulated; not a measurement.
{"material": "amorphous SiO₂/largely crystalline HfO₂ with an oxide layer of Nb, at 3.6×10¹⁴ cations/cm²", "family": "thinner and thicker dipole layers between amorphous silica and largely crystalline hafnia", "design": {"dopant": "Nb", "codopant": null, "share": 50, "cations": 4}, "added_cations_1e14_per_cm2": {"Nb": 3.63}, "method": "Learned potentials made this structure. NEP89 quenched the two films, and PET-MAD relaxed them, and then, with every mass set to 25 u, melted the middle of the stack at 5000 K, held it at 3200 K for 4.5 ps, cooled it to 1400 K in 9 ps and then to 100 K, and relaxed it. r²SCAN at 500 eV (PAW, Γ point, dipole correction) then relaxed it for up to 12 steps, towards 0.12 eV/Å. Atoms tagged 0 stayed where the potentials put them, and those tagged 2 moved as one body. The undoped stacks' and crystalline oxides' values were calculated beforehand in the DFT code, with the same PAW files. A threshold shift is the vacuum step of a blank, which is the same stack with a layer of HfO₂, less this stack's. The blank's layer has as many cations as this one. What HSE06 adds to the blank is taken from a blank with eight. No cell was tested for whether bonds still join the silica to the hafnia.", "check_against_measurements": "At this dose the method failed its check. With La, Al and Y, mean shifts from the blank were 0.165 V off, where predicting no shift gives 0.166, though the three came out in the measured order. From the stack with no layer, which wasn't the check's zero, they were 0.05 V off. The measured values were interpolated or scaled from other doses, and the other elements and quantities are unchecked at this one. No measured shift was compared for Nb.", "limits": "There is no silicon channel, gate metal or fixed charge, and the layer was put at the interface by hand. The potentials have no explicit long-range electrostatics. PET-MAD's energies favour large dipoles more than r²SCAN's do, so it probably exaggerates differences between layers. The slab's free faces can set its gap. The melt's height is fixed by an assumed volume for each oxide, which the added thickness mostly repeats.", "note": "This is one small glass. Its step scatters from glass to glass by 0.6 to 1.2 V, depending on the layer, so only the mean of many is a prediction. A state's shares are as the DFT code divides it among the atoms, and another division would give other shares.", "zero_of_the_shifts": "The blank only adds HfO₂ to HfO₂, which should shift nothing, yet its vacuum step lies 0.21 ± 0.05 V from that of the stack with no layer, for an unknown cause. So the zero of these shifts is unsure by about that much, and those from the blank were mostly more negative than the measured ones.", "threshold_shift_of_all_cells_V": {"mean": -0.245, "standard_error": 0.067, "cells": 128, "mean_from_the_stack_with_no_layer": -0.032}, "r2SCAN": {"vacuum_step_hafnia_less_silica_eV": -1.308, "slab_gap_eV": 3.199, "highest_filled_state_shares": {"Si": 0.0, "O": 0.95, "Hf": 0.05, "Nb": 0.0}, "lowest_empty_state_shares": {"Si": 0.0, "O": 0.32, "Hf": 0.06, "Nb": 0.62}, "threshold_shift_V": -0.013, "largest_force_left_eV_per_angstrom": 0.102, "dopants": {"Nb": {"effective_coordination_number": 4.32, "oxygen_bond_angstrom": 1.89, "share_of_its_oxygens_on_Si": 0.37, "share_of_its_oxygens_on_Hf": 0.63}}, "Si_O_Si_bridges": 42, "oxygens_on_one_Si": 12, "O_O_bonds": 0}, "structure_from_the_learned_potentials": {"cell_angstrom": [10.5, 10.5, 28.0], "elements": "Si Si O O O O Si Si O Si Si Si O O Si O O O O O Si Si Si O Si Si O O Si Si O Si O O O O O Si Si O O O O O O O O O O O Si O Si O O O Si O O O Si O O O O O O O O Si Si O O O O O Hf Hf Hf O O O Hf O O O O O Hf O Hf O Hf O O O O Hf O O Hf O Hf Hf Hf O O Hf Hf O Hf O O O O O Hf O O O O O Hf Hf Hf O Hf O Hf O O O O O O Hf O O O O O Hf O Hf O O Nb O O Nb O O O Nb O Nb O O", "tags": "11101110100010000010101010011111000100001110011001001010010111100110010111211111121212222121212112221222111211222212111221212112221111222222112111111111111111", "positions_angstrom": [[3.118, 1.072, 11.366], [7.975, 1.166, 9.046], [1.608, 5.777, 9.454], [2.651, 1.291, 7.084], [3.378, 2.79, 15.474], [8.374, 9.554, 12.107], [4.667, 1.918, 15.855], [8.625, 1.405, 5.974], [5.347, 4.302, 9.695], [2.862, 2.906, 7.014], [1.826, 6.92, 8.367], [10.411, 3.842, 5.925], [7.968, 2.424, 15.199], [6.499, 3.457, 7.248], [7.624, 4.631, 7.292], [4.256, 3.054, 6.093], [7.015, 5.874, 6.468], [8.949, 10.359, 5.552], [4.181, 0.139, 12.154], [7.37, 8.236, 5.426], [8.64, 0.639, 11.915], [3.783, 0.12, 7.122], [3.914, 3.625, 9.925], [3.461, 9.398, 6.09], [7.398, 8.351, 11.672], [7.291, 8.768, 8.632], [8.755, 1.414, 7.618], [6.084, 5.491, 16.674], [6.819, 2.206, 13.983], [6.936, 4.034, 9.882], [5.564, 1.366, 14.616], [1.845, 8.223, 13.304], [2.096, 7.242, 5.221], [6.136, 8.044, 7.742], [7.091, 1.838, 5.488], [7.299, 4.506, 11.36], [9.135, 4.276, 6.838], [0.604, 6.722, 5.708], [6.324, 7.329, 6.279], [3.176, 3.6, 8.473], [2.076, 1.712, 12.413], [9.997, 1.103, 12.601], [7.152, 2.456, 9.568], [7.843, 4.937, 8.856], [9.776, 2.42, 5.343], [7.421, 8.088, 10.07], [1.64, 8.369, 9.099], [1.421, 3.504, 6.508], [3.222, 7.095, 7.544], [7.83, 6.976, 12.338], [3.409, 7.758, 6.066], [8.639, 8.682, 7.673], [4.361, 9.033, 12.13], [4.869, 7.239, 5.557], [3.735, 8.484, 10.724], [10.0, 7.893, 5.444], [8.78, 8.806, 6.025], [2.174, 0.11, 10.443], [7.026, 10.352, 8.88], [3.19, 4.449, 11.129], [0.951, 0.794, 13.162], [3.496, 8.352, 13.346], [3.972, 2.108, 10.485], [5.224, 0.85, 6.897], [3.758, 9.966, 8.582], [7.444, 1.451, 12.682], [5.912, 8.702, 12.217], [0.204, 5.249, 5.088], [0.657, 6.54, 7.326], [2.796, 9.325, 9.691], [5.748, 2.313, 6.376], [8.912, 0.871, 10.329], [1.196, 7.537, 14.595], [6.484, 2.364, 19.144], [7.975, 2.464, 22.907], [5.66, 6.398, 13.947], [5.592, 4.264, 18.36], [2.622, 4.233, 18.93], [7.816, 6.267, 17.603], [8.138, 4.151, 17.438], [3.605, 9.808, 18.879], [2.725, 5.968, 22.9], [0.101, 7.51, 18.831], [10.417, 2.467, 22.85], [1.47, 0.64, 17.226], [7.977, 5.962, 22.902], [2.718, 9.468, 22.904], [10.37, 7.719, 20.893], [9.122, 7.716, 22.479], [6.673, 7.962, 16.704], [6.535, 9.464, 21.379], [1.123, 2.607, 19.277], [9.122, 0.713, 22.482], [1.477, 7.77, 17.325], [7.648, 4.21, 21.09], [3.241, 5.87, 15.643], [8.898, 0.219, 17.654], [3.869, 0.715, 22.48], [5.121, 0.714, 20.895], [7.65, 0.711, 21.093], [1.504, 2.51, 16.008], [5.121, 7.713, 20.893], [3.869, 7.716, 22.476], [3.871, 4.216, 22.481], [0.031, 0.869, 18.717], [9.265, 5.897, 19.051], [0.71, 4.204, 14.954], [1.285, 5.968, 21.373], [7.831, 2.069, 17.408], [6.65, 5.808, 19.177], [6.535, 5.962, 21.378], [7.649, 7.715, 21.091], [5.121, 4.214, 20.896], [10.372, 0.715, 20.894], [0.802, 9.479, 19.189], [10.418, 5.968, 22.847], [1.336, 6.091, 15.905], [8.433, 5.125, 14.106], [3.928, 2.708, 18.827], [2.399, 7.719, 21.085], [2.4, 0.718, 21.088], [1.401, 4.291, 17.36], [6.534, 2.461, 21.38], [4.915, 6.827, 15.719], [1.282, 9.468, 21.374], [9.049, 2.341, 19.13], [4.965, 0.953, 18.68], [10.413, 9.468, 22.849], [1.286, 2.467, 21.376], [2.724, 2.468, 22.905], [4.033, 0.722, 16.816], [6.506, 0.484, 17.128], [1.258, 5.828, 19.327], [10.028, 2.603, 16.896], [5.16, 9.464, 22.847], [9.122, 4.212, 22.477], [5.166, 2.464, 22.853], [5.168, 5.968, 22.853], [7.97, 9.464, 22.912], [2.4, 4.217, 21.09], [9.726, 5.886, 16.471], [10.022, 4.056, 18.723], [10.372, 4.213, 20.891], [9.303, 4.104, 15.507], [1.274, 9.707, 13.051], [3.833, 8.57, 16.324], [6.984, 5.38, 13.033], [6.389, 9.594, 19.235], [5.691, 2.8, 16.811], [1.58, 5.466, 11.304], [6.242, 3.654, 13.601], [0.93, 1.248, 14.686], [1.503, 7.193, 12.098], [2.651, 9.49, 17.387], [4.004, 5.397, 18.338], [7.368, 9.397, 17.722], [0.241, 4.499, 11.736], [8.828, 8.138, 18.061]]}, "structure_after_r2SCAN": {"cell_angstrom": [10.5, 10.5, 28.0], "elements": "Si Si O O O O Si Si O Si Si Si O O Si O O O O O Si Si Si O Si Si O O Si Si O Si O O O O O Si Si O O O O O O O O O O O Si O Si O O O Si O O O Si O O O O O O O O Si Si O O O O O Hf Hf Hf O O O Hf O O O O O Hf O Hf O Hf O O O O Hf O O Hf O Hf Hf Hf O O Hf Hf O Hf O O O O O Hf O O O O O Hf Hf Hf O Hf O Hf O O O O O O Hf O O O O O Hf O Hf O O Nb O O Nb O O O Nb O Nb O O", "tags": "11101110100010000010101010011111000100001110011001001010010111100110010111211111121212222121212112221222111211222212111221212112221111222222112111111111111111", "positions_angstrom": [[3.442, 0.862, 11.412], [8.043, 1.129, 9.076], [1.682, 5.766, 9.454], [2.651, 1.291, 7.084], [4.144, 2.297, 15.782], [8.626, 9.397, 12.048], [5.509, 1.538, 16.154], [8.625, 1.405, 5.974], [5.397, 4.204, 9.775], [2.862, 2.906, 7.014], [1.826, 6.92, 8.367], [10.411, 3.842, 5.925], [8.769, 2.176, 15.405], [6.499, 3.457, 7.248], [7.624, 4.631, 7.292], [4.256, 3.054, 6.093], [7.015, 5.874, 6.468], [8.949, 10.359, 5.552], [4.639, -0.096, 11.956], [7.37, 8.236, 5.426], [9.062, 0.446, 11.891], [3.783, 0.12, 7.122], [3.955, 3.509, 9.916], [3.461, 9.398, 6.09], [7.712, 8.142, 11.616], [7.291, 8.768, 8.632], [8.755, 1.414, 7.618], [7.118, 5.094, 16.948], [7.574, 2.016, 14.229], [7.006, 4.007, 9.938], [6.377, 1.097, 14.857], [2.254, 7.913, 13.408], [2.096, 7.242, 5.221], [6.136, 8.044, 7.742], [7.091, 1.838, 5.488], [7.415, 4.421, 11.433], [9.135, 4.276, 6.838], [0.604, 6.722, 5.708], [6.324, 7.329, 6.279], [3.176, 3.6, 8.473], [2.589, 1.378, 12.682], [10.549, 0.712, 12.423], [7.27, 2.435, 9.617], [7.843, 4.937, 8.856], [9.776, 2.42, 5.343], [7.601, 8.007, 10.003], [1.676, 8.347, 9.14], [1.421, 3.504, 6.508], [3.222, 7.095, 7.544], [8.289, 6.809, 12.288], [3.409, 7.758, 6.066], [8.639, 8.682, 7.673], [4.682, 8.777, 11.974], [4.869, 7.239, 5.557], [3.956, 8.291, 10.583], [10.0, 7.893, 5.444], [8.78, 8.806, 6.025], [2.364, -0.101, 10.648], [7.026, 10.352, 8.88], [3.168, 4.243, 11.137], [1.362, 0.487, 13.308], [3.859, 8.118, 13.207], [4.058, 1.968, 10.421], [5.224, 0.85, 6.897], [3.758, 9.966, 8.582], [8.104, 1.332, 12.861], [6.195, 8.328, 12.142], [0.204, 5.249, 5.088], [0.657, 6.54, 7.326], [2.917, 9.207, 9.71], [5.748, 2.313, 6.376], [9.058, 0.787, 10.3], [1.949, 7.102, 14.753], [7.541, 1.945, 19.385], [9.096, 2.05, 23.15], [6.537, 6.175, 14.286], [6.65, 3.846, 18.67], [3.609, 3.813, 19.091], [8.801, 5.92, 17.889], [9.042, 3.764, 17.775], [4.607, 9.432, 19.157], [3.846, 5.555, 23.144], [1.14, 7.1, 19.083], [11.538, 2.053, 23.093], [2.394, 0.267, 17.368], [9.098, 5.549, 23.145], [3.839, 9.054, 23.147], [11.491, 7.306, 21.136], [10.242, 7.302, 22.722], [7.666, 7.58, 16.965], [7.655, 9.05, 21.622], [2.164, 2.177, 19.486], [10.243, 0.299, 22.725], [2.393, 7.356, 17.511], [8.769, 3.797, 21.333], [4.13, 5.492, 15.856], [9.939, -0.153, 17.87], [4.99, 0.301, 22.723], [6.242, 0.3, 21.138], [8.771, 0.298, 21.337], [2.206, 2.138, 16.091], [6.242, 7.299, 21.136], [4.99, 7.303, 22.72], [4.992, 3.802, 22.724], [1.065, 0.444, 18.968], [10.338, 5.494, 19.258], [1.509, 3.906, 15.117], [2.406, 5.555, 21.617], [8.846, 1.686, 17.63], [7.675, 5.427, 19.472], [7.656, 5.549, 21.622], [8.77, 7.302, 21.335], [6.242, 3.801, 21.14], [11.493, 0.301, 21.137], [1.929, 9.079, 19.393], [11.538, 5.554, 23.09], [2.231, 5.726, 16.09], [9.28, 4.849, 14.109], [4.954, 2.298, 19.187], [3.52, 7.306, 21.328], [3.521, 0.305, 21.331], [2.302, 3.896, 17.561], [7.655, 2.047, 21.623], [5.837, 6.386, 16.106], [2.403, 9.055, 21.617], [10.097, 1.903, 19.366], [5.989, 0.57, 18.946], [11.534, 9.055, 23.092], [2.406, 2.054, 21.619], [3.844, 2.054, 23.148], [5.004, 0.282, 17.103], [7.514, 0.108, 17.367], [2.359, 5.444, 19.566], [10.879, 2.339, 17.067], [6.28, 9.05, 23.09], [10.243, 3.799, 22.72], [6.286, 2.05, 23.096], [6.288, 5.554, 23.096], [9.091, 9.051, 23.155], [3.52, 3.804, 21.333], [10.535, 5.56, 16.625], [11.014, 3.631, 18.948], [11.492, 3.8, 21.134], [10.075, 3.871, 15.618], [1.618, 9.391, 13.404], [4.792, 8.137, 16.657], [7.706, 5.176, 13.179], [7.471, 9.197, 19.478], [6.537, 2.401, 17.11], [1.615, 5.325, 11.272], [7.004, 3.481, 13.904], [1.233, 1.06, 14.801], [1.667, 6.979, 12.218], [3.631, 9.14, 17.674], [5.029, 4.943, 18.496], [8.4, 9.022, 17.935], [0.219, 4.387, 11.604], [9.838, 7.776, 18.389]]}, "run_times": ["melt and quench of 2 cells with the learned potential PET-MAD, 64 runs (158 atoms): 1,985 to 5,702 s each on 4 vCPUs (AMD EPYC, Intel Xeon).", "r²SCAN relaxation, 128 runs (158 atoms): 85 to 743 s each on 16 vCPUs (AMD EPYC, Intel Xeon).", "HSE06 single point, 4 runs (158 atoms): 402 to 542 s each on 16 vCPUs (AMD EPYC)."]}